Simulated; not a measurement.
{"formula": "CsAg2RuBr8", "space_group": "P-1", "property": "relaxed structure and formation energy", "method": {"name": "r²SCAN+rVV10", "program": "dft", "known_error": "On compounds with a large volume per atom in our tests, it missed measured formation enthalpies by 0.06 eV per atom and volumes by 1.7% on average. Its competing phases and elements may have used any of our builds. Put on one zero, their energies agreed within 0.13 meV per atom in nine of ten, but about one magnetic run in fifty ended in another state."}, "notes": ["DFT took every step of the relaxation. No distortion of lower symmetry was looked for, except any that an order of spins or orbitals brings, so the crystal may be unstable against one.", "The hull is built from a list of measured and predicted phases of these elements, in the same method. Most of those were relaxed by a learned potential and then loosely by DFT, which in a few left the potential's cell as it was.", "In our tests the cohesive energies of 22 transition metals missed by 0.4 eV per atom on average, and a compound carries its elements' errors in proportion.", "The states at the Fermi level are averaged over about 0.1 eV.", "A label such as Br1 counts that element's sites, in the structure's order.", "The formation energy is relative to bcc Cs, fcc Ag, hcp Ru and solid Br₂.", "Our list of phases has no other structure of this formula, so none was compared.", "Without a U, r²SCAN+rVV10 can turn an insulating oxide or halide with moments into a metal.", "The calculation leaves out spin–orbit coupling, which is strong on Ru, and can change or remove the moments, and with them the order and any gap.", "r²SCAN+rVV10 can give a metal moments that are too large, or that the real one lacks, and can choose the wrong order."], "caution": "Some of these results are doubtful; see the notes after them.", "values": {"formation_energy_eV_per_atom": -0.615, "energy_above_hull_meV_per_atom": 68, "cohesive_energy_eV_per_atom": 2.75, "band_gap_eV": 0.0, "states_at_fermi_level_per_eV_per_atom": 0.35, "unenhanced_sommerfeld_coefficient_mJ_per_K2_per_mol_of_atoms": 0.81, "density_g_per_cm3": 5.13, "volume_Å3_per_atom": 29.38, "magnetic_order": "antiferromagnetic", "kind_of_order_is_decided_in_this_method": true, "net_moment_μB_per_formula_unit": 0.0, "dimensions_of_bonding": 3, "is_polar": false, "nearest_neighbours_Å": {"Ru–Br": 2.46, "Ag–Br": 2.56, "Cs–Br": 3.65}, "neighbours": {"Cs": "12 Br at 3.65 to 4.13 Å [distorted CsBr₁₂ icosahedron; 2 more Br at 4.77 Å]", "Ag": "6 Br (5 at 2.56 to 3.12 and 1 at 3.54 Å) [2 more Br at 3.88 to 3.97 Å]", "Ru": "6 Br (2 at 2.46, 2 at 2.48 and 2 at 2.49 Å) [RuBr₆ octahedron]", "Br1": "1 Ru at 2.46 Å, 1 Ag at 2.91 Å (Ru–Br–Ag 92°) and 1 Cs at 3.65 Å", "Br2": "1 Ru at 2.49 Å, 2 Ag at 2.69 and 3.12 Å and 1 Cs at 4.07 Å", "Br3": "1 Ru at 2.48 Å, 2 Ag at 2.73 and 3.54 Å and 1 Cs at 3.74 Å", "Br4": "1 Ag at 2.56 Å and 3 Cs (1 at 3.80, 1 at 3.94 and 1 at 4.13 Å)"}, "shortest_distances_of_other_pairs_Å": {"Ag–Ru": 3.88}, "lowest_mixture_of_other_formulas": [{"formula": "Ag3Br4", "space_group": "C2/m", "share_of_atoms": 0.389, "formation_energy_eV_per_atom": -0.397, "structure_is_by_analogy": true}, {"formula": "Cs2RuBr6", "space_group": "Fm-3m", "share_of_atoms": 0.375, "formation_energy_eV_per_atom": -1.218, "structure_is_from": "Alexandria"}, {"formula": "RuBr4", "space_group": "Pbca", "share_of_atoms": 0.208, "formation_energy_eV_per_atom": -0.344, "structure_is_by_analogy": true}, {"formula": "Br2", "share_of_atoms": 0.028}], "energy_above_that_mixture_meV_per_atom": 68, "lower_form_from_a_second_start": {"space_group": "P-1", "cell": {"a": 7.191, "b": 6.474, "c": 9.234, "alpha": 67.13, "beta": 75.19, "gamma": 62.55}, "sites": [["Cs", "1a", 0, 0, 0], ["Ag", "2i", 0.4787, 0.3245, 0.3628], ["Ru", "1b", 0, 0, 0.5], ["Br", "2i", 0.1254, 0.6345, 0.7352], ["Br", "2i", 0.1844, 0.1851, 0.5739], ["Br", "2i", 0.325, 0.8149, 0.3346], ["Br", "2i", 0.4179, 0.3188, 0.091]]}}, "structure": {"cell": {"a": 6.826, "b": 6.482, "c": 9.401, "alpha": 72.98, "beta": 80.11, "gamma": 62.54}, "sites": [["Cs", "1a", 0, 0, 0], ["Ag", "2i", 0.4233, 0.3361, 0.3274], ["Ru", "1b", 0, 0, 0.5], ["Br", "2i", 0.145, 0.6611, 0.7178], ["Br", "2i", 0.2081, 0.1828, 0.57], ["Br", "2i", 0.3194, 0.7901, 0.3413], ["Br", "2i", 0.3786, 0.305, 0.0704]], "relaxed_in": "r²SCAN+rVV10", "before_relaxation": {"source": "a calculated one from the Alexandria database", "space_group": "P-1", "cell": {"a": 6.62, "b": 6.626, "c": 10.609, "alpha": 87.91, "beta": 89.11, "gamma": 67.43}, "sites": [["Cs", "1a", 0, 0, 0], ["Ag", "2i", 0.328, 0.3282, 0.3063], ["Ru", "1b", 0, 0, 0.5], ["Br", "2i", 0.2185, 0.7396, 0.6684], ["Br", "2i", 0.2271, 0.2257, 0.5292], ["Br", "2i", 0.256, 0.7863, 0.3352], ["Br", "2i", 0.314, 0.3449, 0.0695]]}}, "notes_on_the_results": {"notes": ["The crystal's relaxation moved far from the starting structure.", "Through its 6 Br, Ag shares a face with 1 Ru, edges with 2 Ag, and corners with 2 Ru. Through its 6 Br, Ru shares faces with 2 Ag, and corners with 4 Ag. That count leaves out Cs.", "Started from a learned potential's guess instead, DFT relaxes the crystal into another form, with space group P-1 and 29.17 Å³ per atom, which is 10 meV per atom lower, and which the energy above the hull doesn't count. That form is antiferromagnetic, with moments of up to 1.13 μB within atomic spheres.", "Neighbours in that form: Cs has 12 Br at 3.71 to 4.26 Å [2 more Br at 4.73 Å]. Ag has 6 Br at 2.67 to 3.08 Å [AgBr₆ octahedron, uneven bonds, angles 71 to 105°]. Ru has 6 Br (2 at 2.48, 2 at 2.49 and 2 at 2.50 Å) [RuBr₆ octahedron]. Br1 has 1 Ru at 2.48 Å, 1 Ag at 2.86 Å (Ru–Br–Ag 85°) and 2 Cs at 3.71 and 4.26 Å. Br2 and Br3 have 1 Ru at 2.49 to 2.50 Å, 2 Ag at 2.72 to 3.08 Å and 1 Cs at 3.72 to 3.83 Å. Br4 has 1 Ag at 2.67 Å, 1 Br at 2.86 Å (Ag–Br–Br 92°) and 2 Cs at 3.75 and 3.92 Å. The shortest Ag–Ru distance is 3.63 Å and Ag–Ag 3.89 Å.", "The other values and the later notes are of the crystal, and not of that form."]}, "run_times": {"relaxation_and_ground_state": ["The learned potential PET-MAD, first guess at the structure, which DFT may not use (12 atoms): 13 s on 4 vCPUs (AMD EPYC).", "r²SCAN+rVV10 single point, 56 runs: from 7 s (12 atoms, 60 k-points, spin-polarised, light settings) to 9.8 min (48 atoms, 96 k-points, spin-polarised) on 16 vCPUs, summing to 37 min.", "r²SCAN+rVV10 relaxation, 7 runs (spin-polarised): from 9 s (12 atoms, 60 k-points, 2 steps) to 3.6 min (48 atoms, 16 k-points, 5 steps) on 16 vCPUs, summing to 9.1 min.", "r²SCAN+rVV10 single point with band energies (24 atoms, 128 k-points, bands at 184 k-points, spin-polarised): 4.2 min on 16 vCPUs (Intel Xeon).", "Together these used 13 vCPU-hours."]}}